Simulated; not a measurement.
{"material": "Fm-3m Ir₂P(110) on P2₁/m MoTe₂(001)", "family": "joints between two conductors", "design": {"substrate": "MoTe2 P2_1/m", "film": "Ir2P", "fit": 1}, "method": "One abrupt interface between two stoichiometric slabs in vacuum, at 0 K, with the film strained to the substrate. Indices are on the axes of each space group's standard setting. Each crystal was relaxed beforehand in r²SCAN+rVV10 in VASP. The learned potential PET-MAD ranked its faces and endings, and with D3 chose the arrangement, and but for magnetic metals and some other magnets set the film's thinning and inner displacements and each slab's far face, which DFT holds as they are. r²SCAN+rVV10 in our DFT code (PAW, 480 eV, dipole correction) relaxed up to 6 Å on each side of the interface, and the same atoms of each slab alone, for up to three pairs of endings. The values are those of the pair with the highest work of separation less the cost of its two cuts, which is the potential's less what the bare slabs gain in DFT.", "check_against_measurements": {"summary": "The works were compared with published values for 30 pairs. The 6 pairs of solid elements, whose values rest on estimated surface energies, were 0.27 J/m² off (root mean square), but the 24 of a metal on a carbide, nitride or boride, mostly measured as liquid drops and then raised by 28% (the median by which the solid metals' calculated surface energies exceed their liquids' measured surface tensions), were 1.3 J/m² too high on average, and their differences hardly beat predicting none (1.15 against 1.26 J/m²). The work functions of 41 faces, nearly all of elements, were 0.31 eV off, and 0.11 eV too low on average. Works between other compounds, and the distance, are unchecked. About a fifth of the library was added after this comparison: most of its magnets, ordered alloys and semimetals, every crystal of over 24 atoms, and those with Pr, Nd or a noble gas.", "properties": {"work of separation": {"bar": "missed, with an error in a change of 1.18 J/m², against a bar of 0.45 and 1.44 for predicting no change", "least_change_taken_as_resolved": "1.45 J/m²"}, "contact potential": {"bar": "missed, with an error in a change of 0.41 eV, against a bar of 0.30 and 0.82 for predicting no change", "least_change_taken_as_resolved": "0.45 eV"}}}, "warnings": ["Nothing tests how far the two crystals would react in time, or whether this interface could be grown. Other faces, endings or oxygen contents can give very different values."], "caution": "Some of these results are doubtful; see the notes after them.", "substrate": {"formula": "MoTe2", "space_group": "P2_1/m", "lattice_lengths_A": [6.331, 3.497, 14.167], "face": "(001)", "cells_in_the_ending": 1, "outer_planes_before_relaxing": "Te, Te at 0.6 Å, Mo₂ at 2.1 Å", "on_the_relaxed_bare_face": "each element's outermost atom lies at a depth of 0.0 Å for Te and 1.9 Å for Mo", "bare_work_function_eV": 4.77}, "film": {"formula": "Ir2P", "space_group": "Fm-3m", "lattice_lengths_A": [5.531, 5.531, 5.531], "face": "(110)", "cells_in_the_ending": 1, "outer_planes_before_relaxing": "Ir₂P, Ir₂P at 2.0 Å", "on_the_relaxed_bare_face": "each element's outermost atom lies at a depth of 0.0 Å for Ir and 0.0 Å for P", "note": "The lattice lengths are the unstrained crystal's, and the bare levels the strained film's.", "bare_work_function_eV": 5.14}, "fit": "5 cells of Ir₂P(110) on 5 of MoTe₂(001), with [1-11] along [120], in 110.7 Å² and 150 atoms; the film is strained by +4.4% and −2.0% in the plane and +0.3% along its normal", "values": {"work_of_separation_J_per_m2": 1.21, "shortest_distance_across_A": 2.57, "contact_potential_eV": 0.37}, "standard_errors": {}, "definitions": {"work_of_separation_J_per_m2": "The energy to part the interface into two relaxed slabs, with the film still strained.", "shortest_distance_across_A": "The shortest distance between an atom of the substrate and one of the film.", "contact_potential_eV": "The film's work function less the substrate's, on the bare faces that join."}, "search": ["the learned potential PET-MAD, with D3's dispersion, relaxed 32 placings of 2 pairs of endings, and has a work of separation of 1.35 J/m² for this one", "MoTe₂ ends, before relaxing and in one cell of its face, in Te, Te at 0.6 Å, Mo₂ at 2.1 Å", "Ir₂P ends, before relaxing and in one cell of its face, in Ir₂P, Ir₂P at 2.0 Å"], "other_endings": ["in the same DFT with MoTe₂ ending in another arrangement of the same planes, which ranks 0.00 J/m² behind: contact potential +0.37 eV and work of separation 1.20 J/m², with a bare work function of 4.77 eV for MoTe₂ and Ir–Te nearest across (its joined cell's furthest atom, of Te, moved 0.97 Å)", "another pair of endings ties with the first, in this ranking or in the potential's alone, so its values could have come first"], "bonding": "shortest distance across 2.57 Å (Ir–Te, the film's atom first); contacts within 1.17 times their covalent radii and 0.7 Å of both atoms' shortest: Ir–Te 10.8 per nm² at 2.57–3.23 Å", "structure": {"cell_A": [[-6.995, 6.331, 0.0], [-10.492, -6.331, 0.0], [0.0, 0.0, 38.4]], "symbols": "Te Te Mo Mo Te Te Te Te Mo Mo Te Te Te Te Mo Mo Te Te Te Te Mo Mo Te Te Te Te Mo Mo Te Te Te Te Mo Mo Te Te Te Te Mo Mo Te Te Te Te Mo Mo Te Te Te Te Mo Mo Te Te Te Te Mo Mo Te Te Ir Ir P Ir Ir P Ir Ir P Ir Ir P Ir Ir P Ir Ir P Ir Ir P Ir Ir P Ir Ir P Ir Ir P Ir Ir P Ir Ir P Ir Ir P Ir Ir P Ir Ir P Ir Ir P Ir Ir P Ir Ir P Ir Ir P Ir Ir P Ir Ir P Ir Ir P Ir Ir P Ir Ir P Ir Ir P Ir Ir P Ir Ir P Ir Ir P Ir Ir P Ir Ir P", "substrate_atoms": 60, "positions_from_the_learned_potential_A": [[-6.12, -1.29, 7.66], [-11.36, 1.9, 8.23], [-4.37, -1.95, 9.61], [-13.12, 0.33, 9.81], [-6.12, -3.53, 11.16], [-4.37, -0.33, 11.76], [-11.23, 2.25, 14.57], [-5.97, -0.98, 15.13], [-5.85, -3.43, 16.58], [-11.6, 0.58, 16.66], [-4.25, -1.97, 18.26], [-13.1, 1.28, 18.81], [-2.62, -1.29, 7.66], [-7.87, 1.9, 8.23], [-7.87, 4.38, 9.61], [-9.62, 0.33, 9.81], [-9.62, 2.8, 11.16], [-0.87, -0.33, 11.76], [-7.8, 2.27, 14.68], [-2.59, -0.96, 15.3], [-9.56, 2.85, 16.63], [-7.58, 0.54, 16.72], [-7.86, 4.47, 18.2], [-9.63, 0.9, 18.42], [-6.12, 5.04, 7.66], [-4.37, 1.9, 8.23], [-14.86, -1.95, 9.61], [-6.12, 0.33, 9.81], [-6.12, 2.8, 11.16], [-14.86, -0.33, 11.76], [-4.41, 2.18, 14.72], [-6.06, 5.37, 15.23], [-6.1, 2.91, 16.71], [-4.44, 0.54, 16.85], [-14.99, -1.75, 18.19], [-6.06, 1.27, 18.86], [-13.11, -1.29, 7.66], [-11.36, -4.43, 8.23], [-11.36, -1.95, 9.61], [-2.62, 0.33, 9.81], [-13.11, -3.53, 11.16], [-11.37, -0.33, 11.76], [-11.44, -4.09, 14.58], [-13.23, -0.93, 15.15], [-13.14, -3.38, 16.56], [-0.73, 0.6, 16.73], [-11.54, -1.81, 18.15], [-2.5, 1.31, 18.55], [-9.61, -1.29, 7.66], [-7.87, -4.43, 8.23], [-7.87, -1.95, 9.61], [-16.61, 0.33, 9.81], [-9.62, -3.53, 11.16], [-7.87, -0.33, 11.76], [-7.86, -3.96, 14.75], [-9.61, -0.84, 15.26], [-9.83, -3.32, 16.56], [-14.84, 0.69, 16.82], [-7.79, -1.95, 17.86], [-9.61, -4.88, 18.65], [-1.34, -0.1, 30.74], [-9.71, -2.01, 30.73], [-10.78, -4.22, 30.71], [-9.39, -3.9, 28.8], [-12.17, -4.55, 28.81], [-8.33, -1.69, 28.88], [-12.53, -2.63, 26.88], [-16.01, 0.52, 26.88], [-10.78, -4.22, 26.85], [-9.39, -3.9, 24.89], [-12.18, -4.54, 24.9], [-8.34, -1.7, 24.94], [-12.49, -2.61, 22.97], [-9.73, -2.0, 22.93], [-10.8, -4.23, 22.9], [-9.38, -3.93, 21.03], [-12.33, -4.59, 21.02], [-8.35, -1.71, 21.05], [-6.94, -1.37, 30.74], [-4.82, 3.06, 30.73], [-5.88, 0.85, 30.71], [-4.49, 1.17, 28.8], [-7.28, 0.52, 28.81], [-13.92, -2.95, 28.88], [-7.64, 2.43, 26.88], [-4.12, -0.74, 26.88], [-5.88, 0.85, 26.85], [-4.49, 1.17, 24.91], [-7.28, 0.52, 24.9], [-13.92, -2.93, 24.96], [-7.63, 2.48, 22.99], [-4.84, 3.07, 23.0], [-5.91, 0.83, 22.96], [-4.54, 1.13, 21.08], [-7.27, 0.54, 21.06], [-13.9, -2.93, 21.2], [-12.54, -2.63, 30.74], [-10.41, 1.79, 30.73], [-11.48, -0.42, 30.71], [-10.08, -0.1, 28.8], [-12.87, -0.75, 28.81], [-9.03, 2.11, 28.88], [-13.23, 1.17, 26.88], [-9.72, -2.01, 26.88], [-11.48, -0.42, 26.85], [-10.08, -0.08, 24.88], [-12.85, -0.73, 24.9], [-9.04, 2.13, 24.96], [-13.21, 1.15, 22.97], [-10.45, 1.84, 22.94], [-11.42, -0.39, 22.85], [-9.98, -0.04, 20.94], [-12.78, -0.7, 20.94], [-9.01, 2.2, 21.15], [-7.64, 2.43, 30.74], [-16.01, 0.53, 30.73], [-6.58, 4.65, 30.71], [-15.68, -1.37, 28.8], [-7.98, 4.32, 28.81], [-14.62, 0.85, 28.88], [-1.34, -0.1, 26.88], [-4.82, 3.06, 26.88], [-6.58, 4.65, 26.85], [-15.68, -1.37, 24.93], [-7.97, 4.32, 24.93], [-14.62, 0.84, 24.97], [-1.33, -0.13, 22.99], [-16.07, 0.45, 23.01], [-6.58, 4.63, 22.83], [-15.56, -1.39, 20.9], [-8.0, 4.33, 20.88], [-14.68, 0.77, 21.25], [-13.23, 1.16, 30.74], [-4.12, -0.74, 30.73], [-5.18, -2.95, 30.71], [-10.78, 3.7, 28.8], [-6.58, -3.28, 28.81], [-2.73, -0.42, 28.88], [-6.94, -1.37, 26.88], [-10.42, 1.79, 26.88], [-5.18, -2.95, 26.85], [-10.79, 3.69, 24.92], [-6.58, -3.29, 24.89], [-2.73, -0.43, 24.97], [-6.96, -1.39, 22.95], [-4.17, -0.77, 23.02], [-5.22, -2.95, 22.87], [-10.83, 3.75, 20.91], [-6.6, -3.3, 20.96], [-2.77, -0.49, 21.21]], "relaxed_positions_A": [[-6.12, -1.29, 7.66], [-11.36, 1.9, 8.23], [-4.37, -1.95, 9.61], [-13.12, 0.33, 9.81], [-6.12, -3.53, 11.16], [-4.37, -0.33, 11.76], [-11.31, 2.3, 14.66], [-6.03, -0.95, 15.24], [-6.0, -3.41, 16.63], [-11.58, 0.61, 16.76], [-4.3, -1.95, 18.3], [-13.09, 1.31, 18.88], [-2.62, -1.29, 7.66], [-7.87, 1.9, 8.23], [-7.87, 4.38, 9.61], [-9.62, 0.33, 9.81], [-9.62, 2.8, 11.16], [-0.87, -0.33, 11.76], [-7.8, 2.31, 14.73], [-2.6, -0.94, 15.34], [-9.59, 2.89, 16.67], [-7.66, 0.59, 16.8], [-7.84, 4.49, 18.27], [-9.66, 1.0, 18.54], [-6.12, 5.04, 7.66], [-4.37, 1.9, 8.23], [-14.86, -1.95, 9.61], [-6.12, 0.33, 9.81], [-6.12, 2.8, 11.16], [-14.86, -0.33, 11.76], [-4.39, 2.24, 14.74], [-6.05, 5.38, 15.3], [-6.07, 2.92, 16.74], [-4.38, 0.59, 16.88], [-14.97, -1.75, 18.25], [-6.04, 1.25, 18.91], [-13.11, -1.29, 7.66], [-11.36, -4.43, 8.23], [-11.36, -1.95, 9.61], [-2.62, 0.33, 9.81], [-13.11, -3.53, 11.16], [-11.37, -0.33, 11.76], [-11.4, -4.0, 14.68], [-13.2, -0.93, 15.23], [-13.16, -3.37, 16.65], [-0.74, 0.62, 16.77], [-11.52, -1.77, 18.31], [-2.48, 1.3, 18.63], [-9.61, -1.29, 7.66], [-7.87, -4.43, 8.23], [-7.87, -1.95, 9.61], [-16.61, 0.33, 9.81], [-9.62, -3.53, 11.16], [-7.87, -0.33, 11.76], [-7.88, -3.99, 14.74], [-9.62, -0.83, 15.32], [-9.7, -3.31, 16.64], [-14.83, 0.69, 16.88], [-7.81, -1.85, 18.04], [-9.62, -4.91, 18.72], [-1.37, -0.1, 30.8], [-9.74, -2.01, 30.8], [-10.8, -4.22, 30.78], [-9.41, -3.9, 28.87], [-12.19, -4.55, 28.87], [-8.35, -1.69, 28.94], [-12.55, -2.63, 26.94], [-16.03, 0.52, 26.94], [-10.8, -4.22, 26.91], [-9.41, -3.91, 24.95], [-12.21, -4.54, 24.96], [-8.36, -1.7, 24.98], [-12.51, -2.58, 23.01], [-9.75, -2.0, 22.99], [-10.82, -4.22, 23.0], [-9.4, -3.94, 21.09], [-12.28, -4.59, 21.08], [-8.35, -1.72, 21.11], [-6.96, -1.37, 30.8], [-4.84, 3.06, 30.8], [-5.9, 0.85, 30.78], [-4.51, 1.16, 28.87], [-7.3, 0.52, 28.87], [-13.95, -2.95, 28.94], [-7.66, 2.43, 26.94], [-4.14, -0.74, 26.94], [-5.9, 0.84, 26.91], [-4.51, 1.17, 24.98], [-7.29, 0.51, 24.96], [-13.94, -2.94, 25.02], [-7.64, 2.49, 23.08], [-4.87, 3.1, 23.07], [-5.91, 0.84, 23.03], [-4.5, 1.17, 21.14], [-7.28, 0.57, 21.13], [-13.93, -2.98, 21.25], [-12.56, -2.64, 30.8], [-10.44, 1.79, 30.8], [-11.5, -0.42, 30.78], [-10.11, -0.1, 28.87], [-12.89, -0.75, 28.87], [-9.05, 2.11, 28.94], [-13.25, 1.16, 26.94], [-9.74, -2.01, 26.94], [-11.5, -0.42, 26.91], [-10.1, -0.08, 24.95], [-12.89, -0.74, 24.97], [-9.05, 2.11, 25.01], [-13.22, 1.14, 23.02], [-10.48, 1.83, 22.99], [-11.45, -0.4, 22.93], [-9.97, -0.06, 20.99], [-12.78, -0.67, 20.94], [-9.0, 2.22, 21.23], [-7.66, 2.43, 30.8], [-16.03, 0.52, 30.8], [-6.6, 4.65, 30.78], [-15.7, -1.37, 28.87], [-8.0, 4.32, 28.87], [-14.65, 0.84, 28.94], [-1.36, -0.1, 26.94], [-4.84, 3.05, 26.94], [-6.6, 4.64, 26.91], [-15.69, -1.36, 25.01], [-8.0, 4.33, 25.0], [-14.64, 0.84, 25.03], [-1.37, -0.13, 23.04], [-16.1, 0.44, 23.06], [-6.62, 4.63, 22.96], [-15.56, -1.4, 20.93], [-7.98, 4.33, 20.94], [-14.69, 0.75, 21.32], [-13.26, 1.16, 30.8], [-4.14, -0.74, 30.8], [-5.2, -2.95, 30.78], [-10.81, 3.7, 28.87], [-6.6, -3.28, 28.87], [-2.76, -0.42, 28.94], [-6.96, -1.37, 26.94], [-10.44, 1.79, 26.94], [-5.2, -2.95, 26.91], [-10.8, 3.68, 24.99], [-6.6, -3.29, 24.97], [-2.76, -0.43, 25.02], [-6.97, -1.41, 23.0], [-4.2, -0.79, 23.07], [-5.23, -2.96, 22.97], [-10.84, 3.73, 20.93], [-6.6, -3.32, 20.99], [-2.8, -0.5, 21.25]], "largest_force_eV_per_A": 0.03}, "notes_on_the_results": {"warnings": ["MoTe₂ has few states at its Fermi level, which its faces, strain or doping can therefore move, and it's calculated without spin–orbit coupling."]}, "run_times": ["structure search with the learned potential PET-MAD and D3 (150 atoms): 215 s on 16 vCPUs (AMD EPYC).", "r²SCAN+rVV10 relaxation of a slab in our DFT code, 5 runs (60 to 150 atoms): 45 to 841 s each on 16 vCPUs (AMD EPYC).", "r²SCAN+rVV10 single point of a slab in our DFT code, 2 runs (150 atoms): 403 to 443 s each on 60 vCPUs (Intel Xeon).", "r²SCAN+rVV10 single point of a slab in our DFT code, 3 runs (60 to 90 atoms): 104 to 207 s each on 16 vCPUs (AMD EPYC)."]}